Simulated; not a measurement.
{"formula": "Rb3Ti3O(PO4)3(P2O7)", "space_group": "Pca2_1", "property": "relaxed structure and ground state", "method": {"name": "r²SCAN", "program": "dft", "in_general": "The crystal is relaxed with density functional theory in a plane-wave PAW code, using r²SCAN, a meta-GGA functional, with spin. DFT starts from a learned potential's guess (PET-MAD or PET-OMat) where that lies near the starting structure, and from the starting structure too where the guess goes far. A few collinear magnetic orders are tried wherever a moment survives, and the relaxation keeps the starting symmetry unless such an order lowers it. All this is at 0 K, for perfectly ordered crystals, without zero-point energy, spin–orbit coupling, a Hubbard U or long-range dispersion forces."}, "structure": {"cell": {"a": 18.358, "b": 6.316, "c": 14.847}, "sites": [["Rb", "4a", 0.1486, 0.1321, 0], ["Rb", "4a", 0.1534, 0.1291, 0.5536], ["Rb", "4a", 0.176, 0.1513, 0.2785], ["Ti", "4a", 0.0444, 0.7439, 0.1528], ["Ti", "4a", 0.0514, 0.7441, 0.3897], ["Ti", "4a", 0.1476, 0.7524, 0.7811], ["P", "4a", 0.0025, 0.2457, 0.4204], ["P", "4a", 0.0101, 0.755, 0.6236], ["P", "4a", 0.1024, 0.2547, 0.7775], ["P", "4a", 0.2225, 0.641, 0.1284], ["P", "4a", 0.2269, 0.6437, 0.4373], ["O", "4a", 0.0164, 0.7587, 0.0198], ["O", "4a", 0.0285, 0.759, 0.5236], ["O", "4a", 0.0358, 0.4407, 0.1469], ["O", "4a", 0.0393, 0.0562, 0.1481], ["O", "4a", 0.0487, 0.4408, 0.3974], ["O", "4a", 0.0509, 0.0558, 0.3958], ["O", "4a", 0.0537, 0.2527, 0.8612], ["O", "4a", 0.0593, 0.2512, 0.6895], ["O", "4a", 0.067, 0.7594, 0.8627], ["O", "4a", 0.0705, 0.7481, 0.2696], ["O", "4a", 0.0818, 0.762, 0.6781], ["O", "4a", 0.1477, 0.7469, 0.117], ["O", "4a", 0.1509, 0.4527, 0.7795], ["O", "4a", 0.1546, 0.0645, 0.7805], ["O", "4a", 0.1556, 0.755, 0.4124], ["O", "4a", 0.2112, 0.7593, 0.8881], ["O", "4a", 0.2219, 0.4058, 0.1316], ["O", "4a", 0.2277, 0.4089, 0.4316], ["O", "4a", 0.2341, 0.7237, 0.5405], ["O", "4a", 0.2358, 0.7554, 0.7039]], "relaxed_in": "r²SCAN", "starting_structure": "a measured one from the Crystallography Open Database", "before_relaxation": {"space_group": "Pca2_1", "cell": {"a": 18.281, "b": 6.293, "c": 14.773}, "sites": [["Rb", "4a", 0.1493, 0.1345, 0], ["Rb", "4a", 0.1544, 0.1315, 0.5541], ["Rb", "4a", 0.1751, 0.1556, 0.2783], ["Ti", "4a", 0.0444, 0.7429, 0.1531], ["Ti", "4a", 0.051, 0.7427, 0.3904], ["Ti", "4a", 0.1474, 0.7527, 0.7808], ["P", "4a", 0.0018, 0.246, 0.4208], ["P", "4a", 0.0098, 0.7555, 0.6241], ["P", "4a", 0.1029, 0.2556, 0.7772], ["P", "4a", 0.2228, 0.645, 0.1281], ["P", "4a", 0.2265, 0.6449, 0.4366], ["O", "4a", 0.0163, 0.7577, 0.0199], ["O", "4a", 0.0284, 0.7577, 0.5237], ["O", "4a", 0.0357, 0.4382, 0.1477], ["O", "4a", 0.0393, 0.0532, 0.1478], ["O", "4a", 0.0494, 0.4421, 0.396], ["O", "4a", 0.0506, 0.0568, 0.396], ["O", "4a", 0.054, 0.2557, 0.8624], ["O", "4a", 0.0594, 0.2524, 0.6902], ["O", "4a", 0.0672, 0.7606, 0.862], ["O", "4a", 0.071, 0.748, 0.269], ["O", "4a", 0.0819, 0.7624, 0.6776], ["O", "4a", 0.1481, 0.7482, 0.1167], ["O", "4a", 0.1518, 0.4552, 0.78], ["O", "4a", 0.1548, 0.0643, 0.7798], ["O", "4a", 0.1546, 0.7575, 0.4126], ["O", "4a", 0.2128, 0.7625, 0.887], ["O", "4a", 0.2221, 0.4075, 0.1323], ["O", "4a", 0.2277, 0.4116, 0.4312], ["O", "4a", 0.2347, 0.7253, 0.5399], ["O", "4a", 0.2357, 0.7586, 0.7039]]}}, "values": {"volume_Å3_per_atom": 13.88, "density_g_per_cm3": 3.38, "formation_energy_eV_per_atom": -2.758, "cohesive_energy_eV_per_atom": 5.66, "band_gap_eV": 3.07, "least_direct_gap_eV": 3.11, "magnetic_order": "none"}, "measured": ["The calculation began from the structure of COD 2010096 (Duhlev, Acta Crystallographica Section C, 1994, doi:10.1107/S010827019400079X)."], "notes_on_the_results": {"notes": ["Relaxed Rb₃Ti₃O(PO₄)₃(P₂O₇): space group Pca2_1, 124 atoms in the primitive cell, 13.88 Å³ per atom, 3.38 g/cm³", "Neighbours: Rb1 has 11 O at 2.80 to 3.46 Å [1 more O at 3.58 Å]. Rb2 has 10 O at 2.76 to 3.39 Å [2 more O at 3.58 to 3.60 Å]. Rb3 has 11 O at 2.84 to 3.61 Å [2 more O at 3.70 to 3.71 Å]. Ti1, Ti2 and Ti3 have 6 O at 1.80 to 2.04 Å [TiO₆ octahedron, uneven bonds, angles 85 to 95°]. P1, P2, P3, P4 and P5 have 4 O at 1.49 to 1.62 Å. O1, O2, O4 and O15 have 1 P at 1.52 to 1.54 Å, 1 Ti at 1.94 to 2.04 Å (P–O–Ti 144 to 176°) and 2 Rb at 3.02 to 3.40 Å. O3, O9 and O13 have 1 P at 1.53 to 1.54 Å and 1 Ti at 1.89 to 1.92 Å (P–O–Ti 143 to 174°). O5, O11, O16 and O20 have 1 P at 1.53 to 1.54 Å, 1 Ti at 1.92 to 1.98 Å (P–O–Ti 144 to 160°) and 1 Rb at 3.10 to 3.45 Å. O6 has 1 P at 1.54 Å, 1 Ti at 1.97 Å (P–O–Ti 142°) and 2 Rb at 2.94 and 3.04 Å. O7, O8 and O12 have 1 P at 1.53 to 1.54 Å, 1 Ti at 1.97 to 1.98 Å (P–O–Ti 137 to 146°) and 1 Rb at 2.76 to 2.99 Å. O10 has 2 Ti at 1.80 and 1.82 Å (153° apart) and 1 Rb at 3.20 Å. O14 has 1 P at 1.54 Å, 1 Ti at 1.98 Å (P–O–Ti 138°) and 3 Rb (1 at 3.16, 1 at 3.29 and 1 at 3.39 Å). O17 and O18 have 1 P at 1.49 Å and 3 Rb at 2.84 to 3.10 Å. O19 has 2 P at 1.62 Å (135° apart) and 2 Rb at 2.96 and 3.41 Å. The shortest Rb–P distance is 3.48 Å, Ti–Ti 3.52 Å, Rb–Rb 3.72 Å and Rb–Ti 3.82 Å.", "Formation energy: −2.758 eV per atom, from bcc Rb (space group Im-3m), ω-Ti (space group P6/mmm, lower in r²SCAN than its usual form), black P (space group Cmce; measured enthalpies usually start from red P or else from white P, which lies higher) and O₂ molecules.", "Magnetism: no moments survive from a start with parallel spins.", "Band gap (r²SCAN): 3.07 eV, indirect, from Γ to a point near k = (0, 0.33, 0). The least direct gap is 3.11 eV, at Γ. Here k is in the reciprocal axes of the conventional cell."]}, "run_times": {"this_calculation": ["The learned potential PET-MAD, first guess at the structure, which DFT may not use (124 atoms): 45 s on 4 vCPUs (AMD EPYC).", "r²SCAN single point, 2 runs (124 atoms): 94 s (6 k-points, spin-polarised) and 2.9 min (30 k-points) on 16 vCPUs (Intel Xeon).", "r²SCAN relaxation (124 atoms, 6 k-points, 8 steps): 91 s on 16 vCPUs (Intel Xeon).", "r²SCAN single point with band energies, 2 runs (124 atoms, 6 k-points): 2.2 min (bands at 11 k-points) and 2.7 min (bands at 24 k-points) on 16 vCPUs (Intel Xeon).", "Together these used 3.0 vCPU-hours."]}}